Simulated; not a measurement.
{"formula": "Ca2BiNbO6", "space_group": "Cmc2_1", "property": "electric field gradients and quadrupole couplings", "method": {"name": "r²SCAN", "program": "dft", "known_error": "In our tests on 74 crystals, 83 quadrupole couplings of various elements lay typically 10% from the measured ones, and within 25% four times in five, though small ones can be far off."}, "notes": ["The gradients are for atoms at rest. Vzz is the tensor's principal value of largest size. A coupling is the size of eQVzz/h, for the isotope's tabulated quadrupole moment Q (Stone, IAEA, INDC(NDS)-0833, 2021, and for Bi arXiv:2503.19488). A site's number counts its element's sites in the structure's order. The gradients are calculated with harder PAW data than usual, which can change the gradients at elements other than Bi by about a tenth.", "Spin–orbit coupling is left out, which can move the gradients at and beside Bi. In our tests it moved some heavy elements' by next to nothing, and Bi's in Bi₂Se₃ by over half.", "The remaining notes are on the crystal's structure and ground state.", "With spin–orbit coupling a gap in r²SCAN is usually too narrow, so it needn't be nearer the real one than the gap without."], "caution": "Some of these results are doubtful; see the notes after them.", "structure": {"cell": {"a": 8.998, "b": 12.129, "c": 5.645}, "sites": [["Ca", "8b", 0.197, 0.1044, 0], ["Bi", "4a", 0, 0.4127, 0.0168], ["Nb", "4a", 0, 0.186, 0.4606], ["O", "4a", 0, 0.0499, 0.3107], ["O", "4a", 0, 0.1849, 0.7907], ["O", "8b", 0.1518, 0.4943, 0.7553], ["O", "8b", 0.1643, 0.2528, 0.3299]], "relaxed_in": "r²SCAN", "starting_structure": "a calculated one from the Open Quantum Materials Database"}, "values": {"sites": {"Ca": {"Vzz_1e21_V_per_m2": -3.47, "asymmetry": 0.76, "isotope": "43Ca", "quadrupole_coupling_size_MHz": 3.42, "highest_NQR_line_MHz": 0.687}, "Bi": {"Vzz_1e21_V_per_m2": -25.3, "asymmetry": 0.4, "Vzz_axis": "at 54° to its shortest bond (to O)", "isotope": "209Bi", "quadrupole_coupling_size_MHz": 258, "highest_NQR_line_MHz": 42.5}, "Nb": {"Vzz_1e21_V_per_m2": -10.9, "asymmetry": 0.38, "isotope": "93Nb", "quadrupole_coupling_size_MHz": 84.5, "highest_NQR_line_MHz": 13.9}, "O1": {"Vzz_1e21_V_per_m2": -0.9, "asymmetry": 0.17, "isotope": "17O", "quadrupole_coupling_size_MHz": 0.555, "highest_NQR_line_MHz": 0.165}, "O2": {"Vzz_1e21_V_per_m2": 0.58, "asymmetry": 0.68, "isotope": "17O", "quadrupole_coupling_size_MHz": 0.357, "highest_NQR_line_MHz": 0.1}, "O3": {"Vzz_1e21_V_per_m2": -4.48, "asymmetry": 0.99, "isotope": "17O", "quadrupole_coupling_size_MHz": 2.77, "highest_NQR_line_MHz": 0.735}, "O4": {"Vzz_1e21_V_per_m2": 1.14, "asymmetry": 0.51, "isotope": "17O", "quadrupole_coupling_size_MHz": 0.703, "highest_NQR_line_MHz": 0.202}}}, "ground_state": {"method": "r²SCAN", "program": "dft", "energy_above_hull_meV_per_atom": 40, "magnetic_order": "none"}, "notes_on_the_results": {"notes": ["By Löwdin's projections, Bi's p orbital along the axis of Vzz holds 0.66 electrons, and the two across it 0.52 each on average. These counts move charge from anions to cations, so they compare only between sites with like neighbours, and to about 0.03 electron. In our tests an imbalance of under 0.2 electron followed the gradient poorly.", "Where the asymmetry is near 1, Vzz's sign and axis say little.", "The remaining notes are on the crystal's structure and ground state.", "Without spin–orbit coupling, a wide gap in r²SCAN of an oxide of Bi is typically within about 10% of the measured edge of absorption."]}, "run_times": {"this_property": ["r²SCAN single point with electric field gradients (20 atoms, 120 k-points, 800 eV cutoff): 76 s on 4 vCPUs (AMD EPYC).", "r²SCAN single point (20 atoms, 120 k-points): 38 s on 4 vCPUs (AMD EPYC).", "Together these used 7.6 vCPU-minutes."]}}